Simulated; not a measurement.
{"formula": "SrZnPF", "space_group": "P4/nmm", "property": "pair of antisites", "of": {"defect": "Sr and Zn on each other's sites", "charge": 0}, "method": {"name": "r²SCAN supercell, relaxed in a fixed cell", "program": "dft", "known_error": "It wasn't checked against measurement; in our tests larger cells changed it by up to 0.52 eV, and may change it by more where the two atoms aren't neighbours or leave their sites."}, "notes": ["Two nearby atoms of unlike elements, from among Sr and Zn, were exchanged in a supercell of 64 atoms that repeats every 11.4 Å, and all atoms were relaxed in the fixed cell.", "Only the neutral defect was calculated, though in a crystal with a gap a charged one may cost less.", "The remaining notes are on the crystal's structure and ground state.", "The gap in r²SCAN is typically 20 to 30% too narrow, by our tests."], "values": {"energy_to_exchange_two_nearby_atoms_eV": 6.43}, "structure": {"origin_choice": 2, "cell": {"a": 4.013, "c": 9.014}, "sites": [["Sr", "2c", 0.25, 0.25, 0.3412], ["Zn", "2a", 0.75, 0.25, 0], ["P", "2c", 0.25, 0.25, 0.8392], ["F", "2b", 0.75, 0.25, 0.5]], "relaxed_in": "r²SCAN", "starting_structure": "a measured one from the Crystallography Open Database"}, "ground_state": {"method": "r²SCAN", "program": "dft", "energy_above_hull_meV_per_atom": 0, "magnetic_order": "none"}, "notes_on_the_results": {"notes": ["The pair is Sr–Zn (3.67 Å), whose exchange takes 6.43 eV.", "The mean distance to the atoms that were nearest to each site goes from 2.46 to 2.02 Å with Zn on Sr's site (4 F) and from 2.48 to 2.73 Å with Sr on Zn's site (4 P). The distances that shorten by 0.4 Å or more, to under 3.6 Å, are 4 F–Zn from 2.46 to 2.02 Å. One Zn atom moves by 0.6 Å.", "The crystal's gap in r²SCAN is 1.19 eV, and the swap leaves no level deep in it, and no free electrons or holes.", "A learned potential (PET-OMat) gave DFT its first guess, and found no other low minimum by pushing the atoms around this pair, leaving aside any in which it goes back."]}, "run_times": {"this_property": ["The learned potential PET-OMat, relaxations of a supercell with an antisite pair (64 atoms, 1 defect position): 35 s on 16 vCPUs (AMD EPYC).", "r²SCAN relaxation in a fixed cell, 2 runs (64 atoms, 9 k-points): 22 s (4 steps) and 36 s (7 steps) on 16 vCPUs (AMD EPYC).", "r²SCAN single point, 3 runs (64 atoms): from 28 s to 34 s (both of those: 9 k-points, spin-polarised) on 16 vCPUs (AMD EPYC), summing to 90 s.", "r²SCAN single point, 2 runs (8 atoms): 6 s (72 k-points) and 10 s (128 k-points) on 4 vCPUs (AMD EPYC).", "Together these used 50 vCPU-minutes.", "Its runs, timed or not, include those on the perfect crystal."]}}